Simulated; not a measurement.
{"formula": "GaN", "space_group": "P6_3mc", "property": "point defect", "of": {"defect": "Cu on Ga's site"}, "method": {"name": "HSE06 supercell at one k-point, with the atoms relaxed from where r²SCAN left them after a search in PBEsol, and corrected for its size, with r²SCAN's changes of energy in a larger supercell of 140 atoms", "program": "VASP 6.6.1, with our DFT code for the band gap and the permittivities, and pydefect 0.10.1 for the correction", "known_error": "Twelve levels of V to Ni in five semiconductors, none an oxide or halide, lay 0.2 eV too near the valence band on average and up to 0.75; those tests had no larger supercell and no relaxation in the hybrid. This method failed a later check on 3d metals on a host atom's site, though it would have passed without the cases in Ge. It missed 10 of 29 measured levels, and we allowed at most a fifth. With each missed one put at a band edge, it was off by 22% of the gap on average, and a guess of mid-gap by 22%. That leaves out 16 more, which it hadn't settled or hadn't been run for. Of the 14 in hosts other than Ge it missed 1, and was off by 9%, against that guess's 22%."}, "notes": ["Charges from +2 to −4 were calculated, in a supercell of 72 atoms whose images lie 9.5 Å apart. There, at one mean-value k-point, away from Γ, VASP relaxed 27 defect structures with PBEsol, and then, with r²SCAN, the best at each charge that the defect held. A relaxation stops, often at its first step in the second functional, once it is predicted to gain under 4 meV more in the first or 8 meV in the second, and that gain is counted. One that runs out of steps may have up to 50 meV left. The size correction (after Kumagai and Oba) uses a static permittivity of 9.6 to 10.6 by axis.", "Where Cu has a partly filled d or f shell, its levels are less sure, since its starting structures and spins come from semilocal functionals, and a hybrid too can misplace such a shell.", "Each charge's spin was chosen at a k-point that splits degenerate levels, and in PBEsol unless another came close there, so a higher one may be the true one. Only the nearest neighbours are listed, so longer bonds may be left out.", "The remaining notes are on the crystal's structure and ground state.", "The gap in r²SCAN is typically 20 to 30% too narrow, by our tests."], "caution": "Some of these results are doubtful; see the notes after them.", "structure": {"cell": {"a": 3.183, "c": 5.183}, "sites": [["Ga", "2b", "1/3", "2/3", 0], ["N", "2b", "1/3", "2/3", 0.3768]], "relaxed_in": "r²SCAN", "starting_structure": "a calculated one from the Materials Project"}, "values": {"host_band_gap_eV": 3.2, "stable_charges": [1, 0, -1, -2], "transition_levels": [{"charges": "+1/0", "above_valence_band_eV": 0.4, "below_conduction_band_eV": 2.79}, {"charges": "0/-1", "above_valence_band_eV": 1.12, "below_conduction_band_eV": 2.08}, {"charges": "-1/-2", "above_valence_band_eV": 2.84, "below_conduction_band_eV": 0.36}], "capture_of_a_carrier": {"charge_before": 0, "captures": "electron", "zero_phonon_line_eV": 2.08, "relaxation_energy_eV": 0.41, "mean_phonon_energy_meV": 67, "huang_rhys_factor": 6.1, "classical_barrier_to_nonradiative_capture_eV": 1.7, "emission_peak_if_radiative_eV": 1.67, "emission_width_at_300_K_eV": 0.42}}, "ground_state": {"method": "r²SCAN", "program": "our DFT code", "energy_above_hull_meV_per_atom": 0, "magnetic_order": "none"}, "notes_on_the_results": {"notes": ["VASP then relaxed the perfect cell and four of the defect's structures in HSE06, on the same lattice. The perfect cell's atoms hardly moved. The valence-band top is the perfect cell's highest level, moved by r²SCAN's step from its k-point to the true top, and the gap of 3.2 eV is HSE06's by our DFT code.", "With r²SCAN, VASP also relaxed the states that are stable or nearly so in a larger supercell, of 140 atoms whose images lie 12.2 Å apart, and corrected them likewise. That changed their energies by +0.05 eV at +1, +0.11 eV at 0, +0.07 eV at −1 and −0.12 eV at −2. HSE06 wasn't run in that cell, and its energies at those charges are given the same changes. A still larger cell might move a level by up to as much again, either way.", "As the Fermi level rises through the gap, the defect's charge goes from +1 to 0, then −1, then −2. (+1/0) lies 0.40 eV above the valence-band top and 2.79 eV below the conduction-band bottom. (0/−1) lies 1.12 eV above the valence-band top and 2.08 eV below the conduction-band bottom. (−1/−2) lies 2.84 eV above the valence-band top and 0.36 eV below the conduction-band bottom.", "Counting from the valence-band top, the study from r²SCAN's energies, in the same gap, has (+1/0) at 0.69 eV; (0/−1) at 1.51 eV; (−1/−2) at 2.78 eV.", "At a charge of −2, it has 4 N at 2.04 to 2.10 Å, where Ga had 4 N at 1.95 Å. At a charge of −1, with one unpaired electron and 72% of the atoms' spin on one Cu, it has 4 N at 1.97 to 2.05 Å, where Ga had 4 N at 1.95 Å. At a charge of 0, with two unpaired electrons and 45% of the atoms' spin on one Cu, it has 4 N at 1.96 to 2.00 Å, where Ga had 4 N at 1.95 Å. At a charge of +1, with three unpaired electrons and 60% of the atoms' spin on one Cu and two N, it has 4 N at 1.96 Å, where Ga had 4 N at 1.95 Å.", "The defect's own relaxation in HSE06 gained 0.01 eV at +1, 0.01 eV at 0, 0.01 eV at −1 and 0.03 eV at −2.", "At a charge of 0 the defect can capture an electron from the conduction-band bottom, which frees 2.08 eV. The atoms then move, by 1.1 amu^½ Å in mass-weighted distance, and give 0.41 eV to phonons, so the emission peaks at 1.67 eV. Of that relaxation, 0.16 eV is the correction for the cell's size, mostly for the ions' polarisation beyond it. The motion and its forces are only those within the cell. By the forces that set off that motion, the phonons' mean energy is 67 meV, and so the Huang–Rhys factor is 6.1. That makes the band 0.39 eV wide at half its height in the cold, and 0.42 eV at 300 K. The two states' parabolas cross 1.7 eV up, which is the classical barrier to capture without light. Any error in HSE06's gap passes into these energies. Stiff modes rule the phonons' mean energy, so the Huang–Rhys factor is a lower bound. This isn't the light of a transition within Cu's own d or f shells, which wasn't calculated. In our one test, HSE06 put the emission of C in GaN 0.6 eV too low.", "HSE06 often makes so wide a gap too narrow, by a few tenths of an eV or, in the widest, by over 2 eV, so levels may lie further from one edge or both than is given, and one just inside the true gap may be missed.", "The functionals r²SCAN and HSE06 agree that this defect can turn positive (a donor level) or negative (an acceptor level), and that it is stable at a charge of +1, 0, −1 and −2. A level counts here however deep it is, and needn't dope the crystal. Of the levels that can be compared, (0/−1) differs most: r²SCAN and HSE06 put it 47% and 35% of the way up their gaps, and differ by 12% of the gap. These results aren't independent: the hybrid starts from r²SCAN's structures and spins and tries no other charge, and r²SCAN takes HSE06's band edges. The defect wasn't calculated in DD-RSH-CAM.", "Across a series of dopants on Ga's site in this crystal, r²SCAN, HSE06 and DD-RSH-CAM mostly agree on the trend of the levels that all three give as values. Among 13 dopants, 24 pairs of those levels have the same charges and lie at least 5% of the gap apart in some functional, and all three put 23 of these pairs in the same order. That leaves out any level that one of them doesn't settle, on which they may agree less. On whether a dopant can turn positive, negative, both or neither anywhere in the gap, they agree for 11 of the 13 whose stable charges all three give."]}, "run_times": {"this_property": ["Our DFT code, r²SCAN single point (4 atoms, 245 k-points): 5 s on 4 vCPUs (AMD EPYC).", "Our DFT code, HSE06 single point (4 atoms, 245 k-points): 9 s on 16 vCPUs (AMD EPYC).", "Our DFT code, r²SCAN single point with band energies (4 atoms, 486 k-points, bands at 4 k-points): 3 s on 4 vCPUs (AMD EPYC).", "Our DFT code, r²SCAN DFPT Γ-point phonons, permittivity and Born charges with their ground state (4 atoms, 486 k-points, further k-points of its own for the field's response): 17 s on 4 vCPUs (AMD EPYC).", "pydefect, finite-size charge corrections, 33 runs: 2 to 4 s each on 4 vCPUs, summing to 75 s.", "Its runs, timed or not, include those on the perfect crystal, and the semilocal search for the defect's structures."]}}